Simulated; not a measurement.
{"formula": "Sr3CaMn2Ti2O12", "space_group": "Cmm2", "property": "electric field gradients and quadrupole couplings", "method": {"name": "r²SCAN+U (U = 1.7 eV on Mn and 1.4 eV on Ti)", "program": "dft", "known_error": "In our tests on 74 crystals, none a known magnet or with a U, 83 quadrupole couplings lay typically 10% from the measured ones, but small ones can be far off, and in four salts with nearly degenerate d orbitals Fe's Mössbauer splittings were mostly 1.6 to 3 times too large."}, "notes": ["The gradients are for atoms at rest. Vzz is the tensor's principal value of largest size. A coupling is the size of eQVzz/h, for the isotope's tabulated quadrupole moment Q (Stone, IAEA, INDC(NDS)-0833, 2021). A site's number counts its element's sites in the structure's order.", "The gradients are those of the magnetic state, whose order, uneven filling of the orbitals or slight distortion can give a site a gradient or an asymmetry that the structure's symmetry forbids. Where it makes a site's atoms differ, the largest is given. An NQR line leaves out the hyperfine field of that order, which would split it.", "The remaining notes are on the crystal's structure and ground state.", "In our tests on oxides, the gap in r²SCAN with a U missed measured ones by 0.5 eV on average, and was about as often too wide as too narrow.", "r²SCAN+U can choose the wrong magnetic order, or give one to a crystal that really has none."], "caution": "Some of these results are doubtful; see the notes after them.", "values": {"sites": {"Sr1": {"Vzz_1e21_V_per_m2": 0.64, "asymmetry": 0.11, "isotope": "87Sr", "quadrupole_coupling_size_MHz": 4.69, "highest_NQR_line_MHz": 0.781}, "Sr2": {"Vzz_1e21_V_per_m2": 0.27, "asymmetry": 0.11, "isotope": "87Sr", "quadrupole_coupling_size_MHz": 1.98, "highest_NQR_line_MHz": 0.329}, "Sr3": {"Vzz_1e21_V_per_m2": -0.23, "asymmetry": 0.39, "isotope": "87Sr", "quadrupole_coupling_size_MHz": 1.72, "highest_NQR_line_MHz": 0.283}, "Ca": {"Vzz_1e21_V_per_m2": -0.24, "asymmetry": 0.0, "isotope": "43Ca", "quadrupole_coupling_size_MHz": 0.233, "highest_NQR_line_MHz": 0.05}, "Mn1": {"Vzz_1e21_V_per_m2": 0.126, "asymmetry": 0.03, "Vzz_axis": "along a", "isotope": "55Mn", "quadrupole_coupling_size_MHz": 1.01, "highest_NQR_line_MHz": 0.302}, "Mn2": {"Vzz_1e21_V_per_m2": 4.68, "asymmetry": 0.03, "Vzz_axis": "along c (towards a neighbouring O)", "isotope": "55Mn", "quadrupole_coupling_size_MHz": 37.3, "highest_NQR_line_MHz": 11.2}, "Mn3": {"Vzz_1e21_V_per_m2": 4.7, "asymmetry": 0.03, "Vzz_axis": "towards a neighbouring O", "isotope": "55Mn", "quadrupole_coupling_size_MHz": 37.5, "highest_NQR_line_MHz": 11.3}, "Ti1": {"Vzz_1e21_V_per_m2": -4.37, "asymmetry": 0.05, "isotope": "49Ti", "quadrupole_coupling_size_MHz": 26.1, "highest_NQR_line_MHz": 5.6}, "Ti2": {"Vzz_1e21_V_per_m2": 0.042, "asymmetry": 0.89, "isotope": "49Ti", "quadrupole_coupling_size_MHz": 0.25, "highest_NQR_line_MHz": 0.049}, "Ti3": {"Vzz_1e21_V_per_m2": -4.32, "asymmetry": 0.0, "isotope": "49Ti", "quadrupole_coupling_size_MHz": 25.8, "highest_NQR_line_MHz": 5.53}, "O1": {"Vzz_1e21_V_per_m2": 12.6, "asymmetry": 0.1, "isotope": "17O", "quadrupole_coupling_size_MHz": 7.8, "highest_NQR_line_MHz": 2.34}, "O2": {"Vzz_1e21_V_per_m2": 12.6, "asymmetry": 0.02, "isotope": "17O", "quadrupole_coupling_size_MHz": 7.8, "highest_NQR_line_MHz": 2.34}, "O3": {"Vzz_1e21_V_per_m2": 1.15, "asymmetry": 0.68, "isotope": "17O", "quadrupole_coupling_size_MHz": 0.712, "highest_NQR_line_MHz": 0.199}, "O4": {"Vzz_1e21_V_per_m2": 1.44, "asymmetry": 0.08, "isotope": "17O", "quadrupole_coupling_size_MHz": 0.889, "highest_NQR_line_MHz": 0.266}, "O5": {"Vzz_1e21_V_per_m2": 7.63, "asymmetry": 0.15, "isotope": "17O", "quadrupole_coupling_size_MHz": 4.72, "highest_NQR_line_MHz": 1.41}, "O6": {"Vzz_1e21_V_per_m2": 7.01, "asymmetry": 0.19, "isotope": "17O", "quadrupole_coupling_size_MHz": 4.34, "highest_NQR_line_MHz": 1.29}, "O7": {"Vzz_1e21_V_per_m2": 7.32, "asymmetry": 0.17, "isotope": "17O", "quadrupole_coupling_size_MHz": 4.53, "highest_NQR_line_MHz": 1.35}, "O8": {"Vzz_1e21_V_per_m2": 12.6, "asymmetry": 0.07, "isotope": "17O", "quadrupole_coupling_size_MHz": 7.78, "highest_NQR_line_MHz": 2.33}, "O9": {"Vzz_1e21_V_per_m2": 1.3, "asymmetry": 0.36, "isotope": "17O", "quadrupole_coupling_size_MHz": 0.807, "highest_NQR_line_MHz": 0.236}, "O10": {"Vzz_1e21_V_per_m2": 7.32, "asymmetry": 0.17, "isotope": "17O", "quadrupole_coupling_size_MHz": 4.53, "highest_NQR_line_MHz": 1.35}}}, "structure": {"cell": {"a": 10.861, "b": 10.862, "c": 7.679}, "sites": [["Sr", "4d", 0.2474, 0, 0], ["Sr", "4d", 0.2478, 0, 0.4951], ["Sr", "4e", 0, 0.2476, -0.0006], ["Ca", "4e", 0, 0.2429, 0.4895], ["Mn", "2a", 0, 0, 0.2483], ["Mn", "2a", 0, 0, 0.7453], ["Mn", "4c", 0.25, 0.25, 0.2484], ["Ti", "2b", 0, 0.5, 0.249], ["Ti", "2b", 0, 0.5, 0.7455], ["Ti", "4c", 0.25, 0.25, 0.7445], ["O", "2a", 0, 0, 0.4973], ["O", "2a", 0, 0, 0.9998], ["O", "2b", 0, 0.5, 0.4972], ["O", "2b", 0, 0.5, 0.9996], ["O", "4c", 0.25, 0.25, 0.003], ["O", "4c", 0.25, 0.25, 0.4935], ["O", "8f", 0.1219, 0.1234, 0.7448], ["O", "8f", 0.123, 0.1259, 0.2526], ["O", "8f", 0.1254, 0.3742, 0.7469], ["O", "8f", 0.1267, 0.372, 0.251]], "relaxed_in": "r²SCAN+U (U = 1.7 eV on Mn and 1.4 eV on Ti)", "starting_structure": "a calculated one from the Materials Project"}, "ground_state": {"method": "r²SCAN+U", "program": "dft", "energy_above_hull_meV_per_atom": 28, "magnetic_order": "ferrimagnetic"}, "notes_on_the_results": {"notes": ["By Löwdin's projections, Mn1's d orbitals hold 4.98 electrons, and dxy + dx²−y² − (dxz + dyz)/2 − dz² is −0.01, with z along the axis of Vzz; Mn2's d orbitals hold 4.97 electrons, and dxy + dx²−y² − (dxz + dyz)/2 − dz² is +0.05, with z along the axis of Vzz; Mn3's d orbitals hold 4.97 electrons, and dxy + dx²−y² − (dxz + dyz)/2 − dz² is +0.05, with z along the axis of Vzz. These counts move charge from anions to cations, so they compare only between sites with like neighbours, and to about 0.03 electron. A positive imbalance makes Vzz more positive, but uneven p orbitals, which aren't counted, often outweigh it.", "Where the asymmetry is near 1, Vzz's sign and axis say little."]}, "run_times": {"this_property": ["r²SCAN+U single point with electric field gradients (40 atoms, 96 k-points, spin-polarised): 91 s on 16 vCPUs (AMD EPYC).", "r²SCAN+U single point (40 atoms, 96 k-points, spin-polarised): 2.3 min on 16 vCPUs (AMD EPYC).", "Together these used 61 vCPU-minutes."]}}